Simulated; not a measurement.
{"formula": "AuAlTe2", "space_group": "Pccm", "property": "electric field gradients and quadrupole couplings", "method": {"name": "r²SCAN+rVV10", "program": "dft", "known_error": "These runs use's own PAW data, which differ from the ground state's."}, "notes": ["The gradients are for atoms at rest. Vzz is the tensor's principal value of largest size. A coupling is the size of eQVzz/h, for the isotope's tabulated quadrupole moment Q (Stone, IAEA, INDC(NDS)-0833, 2021).", "Spin–orbit coupling is left out, which can move the gradients at and beside Au and Te. In our tests it moved some heavy elements' by next to nothing, and Bi's in Bi₂Se₃ by over half.", "The remaining notes are on the crystal's structure and ground state.", "Without spin–orbit coupling, a narrow gap in r²SCAN+rVV10 of a compound of Sb, Te, Hg or Tl can be too wide as well as too narrow.", "With spin–orbit coupling a gap in r²SCAN+rVV10 is usually too narrow, so it needn't be nearer the real one than the gap without."], "caution": "Some of these results are doubtful; see the notes after them.", "values": {"sites": {"Au": {"Vzz_1e21_V_per_m2": -43.6, "asymmetry": 0.24, "Vzz_axis": "towards a neighbouring Te", "isotope": "197Au", "quadrupole_coupling_size_MHz": 577, "highest_NQR_line_MHz": 291}, "Al": {"Vzz_1e21_V_per_m2": 0.22, "asymmetry": 0.42, "isotope": "27Al", "quadrupole_coupling_size_MHz": 0.786, "highest_NQR_line_MHz": 0.228}, "Te": {"Vzz_1e21_V_per_m2": 11.6, "asymmetry": 0.91}}}, "structure": {"cell": {"a": 5.292, "b": 7.152, "c": 6.552}, "sites": [["Au", "2a", 0, 0, 0], ["Al", "2g", 0, 0.5, 0.25], ["Te", "4q", 0.2814, 0.2955, 0]], "relaxed_in": "r²SCAN+rVV10", "starting_structure": "a calculated one from the Alexandria database"}, "ground_state": {"method": "r²SCAN+rVV10", "program": "dft", "energy_above_hull_meV_per_atom": 32, "magnetic_order": "none"}, "notes_on_the_results": {"notes": ["By Löwdin's projections in the DFT code, Au's d orbitals hold 9.78 electrons, and dxy + dx²−y² − (dxz + dyz)/2 − dz² is +0.16, with z along the axis of Vzz. These counts move charge from anions to cations, so they compare only between sites with like neighbours, and to about 0.03 electron. A positive imbalance makes Vzz more positive, but uneven p orbitals, which aren't counted, often outweigh it.", "The gradient at Au is less sure than the known error says. Those of linear gold(I) were 11 to 38% too small, and those of square-planar gold(III) up to 1.9 mm/s off, most of all where the measured one is near zero.", "Where the asymmetry is near 1, Vzz's sign and axis say little.", "The remaining notes are on the crystal's structure and ground state.", "Another structure of this formula, one from OQMD in space group Ibam, lies 24 meV per atom below the crystal."]}, "run_times": {"this_property": ["r²SCAN+rVV10 single point with electric field gradients (8 atoms, 160 k-points): 26 s on 4 vCPUs (Intel Xeon).", "r²SCAN+rVV10 single point (8 atoms, 160 k-points): 17 s on 4 vCPUs (AMD EPYC).", "Together these used 2.9 vCPU-minutes."]}}